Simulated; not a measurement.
{"formula": "NiZn", "space_group": "P4/mmm", "property": "electric field gradients and quadrupole couplings", "method": {"name": "r²SCAN", "program": "our DFT code", "known_error": "In our tests on 74 crystals, 83 quadrupole couplings of various elements lay typically 10% from the measured ones, and within 25% four times in five, though small ones can be far off."}, "notes": ["The gradients are for atoms at rest. Vzz is the tensor's principal value of largest size. A coupling is the size of eQVzz/h, for the isotope's tabulated quadrupole moment Q (Stone, IAEA, INDC(NDS)-0833, 2021).", "The gradient at Ni is less sure than the known error says. In our repeats of gradients over 0.3 × 10²¹ V/m² that passed our other checks, our DFT code's and VASP's sizes differed by over a quarter at 17 of 48 sites of Ni and 12 of 44 of Ir, against 4% of all others."], "caution": "Some of these results are doubtful; see the notes after them.", "values": {"sites": {"Ni": {"Vzz_1e21_V_per_m2": 1.87, "asymmetry": 0.0, "isotope": "61Ni", "quadrupole_coupling_size_MHz": 7.31, "highest_NQR_line_MHz": 3.66}, "Zn": {"Vzz_1e21_V_per_m2": -1.31, "asymmetry": 0.0, "Vzz_axis": "along c", "isotope": "67Zn", "quadrupole_coupling_size_MHz": 3.86, "highest_NQR_line_MHz": 1.16}}}, "structure": {"cell": {"a": 2.691, "c": 3.192}, "sites": [["Ni", "1a", 0, 0, 0], ["Zn", "1d", 0.5, 0.5, 0.5]], "relaxed_in": "r²SCAN", "starting_structure": "a measured one from the Crystallography Open Database"}, "ground_state": {"method": "r²SCAN", "program": "our DFT code", "energy_above_hull_meV_per_atom": 0, "magnetic_order": "none"}, "notes_on_the_results": {"notes": ["At Ni, a coarser mesh of k-points may change the gradient by up to a quarter, or by 0.04 × 10²¹ V/m² where it is small.", "The remaining notes are on the crystal's structure and ground state.", "Its volume ends 5% smaller than in the measured structure from which it began, which is beyond the usual error."]}, "run_times": {"this_property": ["Our DFT code, r²SCAN single point with electric field gradients, 2 runs (2 atoms): 15 s (16,200 k-points) and 30 s (42,050 k-points) on 4 vCPUs (Intel Xeon)."]}}